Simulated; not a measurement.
{"material": "ZrRu on 3C-SiC(001)", "family": "contacts to silicon carbide", "design": {"semiconductor": "3C-SiC", "face": "(001)", "contact": "ZrRu"}, "name": "ZrRu on 3C-SiC(001)", "semiconductor": "3C-SiC", "semiconductor_face": "(001)", "contact": "ZrRu", "contact_structure": "relaxed from COD 1539013", "contact_space_group": "Pm-3m", "spin": "none, so any magnetic order is left out", "terminating_element": null, "segregated_element": null, "method": "Periodic cells of alternating semiconductor and contact, each with two interfaces and its own orientation of the contact, which takes the strain. The learned potential PET-MAD chose each cell's endings and arrangement. Our DFT code then relaxed all but the semiconductor's middle in r²SCAN (PAW, 480 eV). A barrier joins r²SCAN's Fermi level to the bulk's HSE06 band edges through the electrostatic potential in that middle, with spin–orbit coupling in the valence edge. It and the interface energy are means of the cell's two interfaces. The interface energy is against the bulk semiconductor and the strained contact, whose strain energy is the learned potential's, at the chemical potentials given, which are in the middle of any range that is left free, and against the pure element for any added atoms. That with no reservoir has each cell at the potentials that favour it least, of those that the two crystals allow. A relaxation has settled once its forces are under 0.12 eV/Å and the next step promises under 0.03 eV, or once they are under 0.35 eV/Å and two steps have gained under 0.03 eV.", "check_against_measurements": {"summary": "This method failed its comparison with measurements on such contacts. Against 8 published barriers of cleanly laid or reacted contacts on bare 6H-SiC, it was 0.39 eV off (root mean square), and 0.18 eV too high on average. Seven more, on oxygen-covered 3C-SiC, were 0.71 eV too low. Over all 15, the difference between two contacts was 0.51 eV off, which is worse than the 0.41 eV of predicting none, and had the right sign in only 12 of 23 pairs that differ by 0.2 eV or more. Most compounds, and interface energies, are unchecked. The calculated gaps are 0.11 to 0.14 eV under the measured ones in Hara's thesis (Kyoto University). So these values are this method's, and aren't known to be a real contact's.", "properties": {}}, "notes": ["with one cell, the barrier is that of the arrangement found, and another search could give a different one", "every interface is clean and at 0 K; the search lets the outer 3 to 4 Å of each crystal mix, which for a reactive metal can take up most or all of the contact, as that may be only 11 Å thick", "the search is short and can miss the lowest arrangement, and the barriers have no image lowering or band bending", "the k-mesh is shifted to leave out the zone's centre, so states at a band's very edge aren't sampled; a negative barrier means that the Fermi level lies in the band, and its size is rough", "VASP supplied the band edges' small steps from the k-mesh to the true extrema, and the spin–orbit shift"], "electron_barrier_eV": 0.39, "hole_barrier_eV": 1.83, "hse06_band_gap_eV": 2.22, "interface_energy_J_per_m2": 1.53, "interface_energy_with_no_reservoir_J_per_m2": 1.83, "values_are": "means over the cells", "cells_without_a_result": 0, "barrier_standard_error_eV": 0.27, "barrier_standard_error_is": "from the 0.27 eV by which such a contact's cells usually scatter", "chemical_potentials_against_the_elements_eV": {"Si": -0.36, "C": -0.36, "Zr": -0.73, "Ru": -0.73}, "cells": [{"contact_face": "(110)", "contact_strains_percent": [0.2, -5.5], "area_angstrom2": 56.9, "formula": "C54Ru24Si60Zr24", "electron_barrier_eV": 0.39, "hole_barrier_eV": 1.83, "interface_energy_J_per_m2": 1.53, "rough_electron_barriers_at_the_semiconductors_upper_and_lower_faces_from_the_field_in_its_middle_eV": [0.2, 0.58], "k_mesh": [4, 4, 1], "largest_force_eV_per_angstrom": 0.098, "relaxation_settled": true, "thickest_mixed_layer_angstrom": 0.0, "contact_atoms": 48, "contact_atoms_over_3.6_angstrom_from_the_semiconductors": 32, "structure_from_the_learned_potential": {"lattice_angstrom": [[6.157, 0.0, 0.0], [0.0, 9.236, 0.0], [-1.543, 2.361, 35.696]], "species": ["Zr", "Zr", "Zr", "Ru", "Ru", "Ru", "Ru", "Zr", "Ru", "Ru", "Zr", "Zr", "Ru", "Ru", "Zr", "Zr", "Si", "Si", "Si", "Si", "Si", "Si", "C", "C", "C", "C", "C", "C", "Si", "Si", "Si", "Si", "Si", "Si", "C", "C", "C", "C", "C", "C", "Si", "Si", "Si", "Si", "Si", "Si", "C", "C", "C", "C", "C", "C", "Si", "Si", "Si", "Si", "Si", "Si", "C", "C", "C", "C", "C", "C", "Si", "Si", "Si", "Si", "Si", "Si", "C", "C", "C", "C", "C", "C", "Si", "Si", "Si", "Si", "Si", "Si", "C", "C", "C", "C", "C", "C", "Si", "Si", "Si", "Si", "Si", "Si", "C", "C", "C", "C", "C", "C", "Si", "Si", "Si", "Si", "Si", "Si", "C", "C", "C", "C", "C", "C", "Si", "Si", "Si", "Si", "Si", "Si", "C", "C", "C", "C", "C", "C", "Si", "Si", "Si", "Si", "Si", "Si", "Zr", "Zr", "Zr", "Zr", "Ru", "Ru", "Ru", "Ru", "Ru", "Ru", "Ru", "Ru", "Zr", "Zr", "Zr", "Zr", "Zr", "Zr", "Zr", "Zr", "Ru", "Ru", "Ru", "Ru", "Zr", "Zr", "Zr", "Zr", "Ru", "Ru", "Ru", "Ru"], "cartesian_positions_angstrom": [[3.077, 1.545, -15.009], [-0.001, 1.545, -14.933], [3.077, 6.16, -14.881], [4.624, 3.864, -14.898], [1.528, 3.863, -14.898], [1.529, 8.457, -14.89], [4.625, 8.456, -14.89], [6.156, 6.16, -14.785], [4.61, 1.545, -12.757], [1.544, 1.546, -12.756], [3.077, 3.804, -12.605], [3.077, 8.518, -12.603], [1.507, 6.163, -12.556], [4.642, 6.163, -12.553], [-0.001, 3.74, -12.381], [-0.001, 8.584, -12.379], [4.316, 1.542, -10.404], [1.833, 1.543, -10.402], [1.819, 4.72, -10.314], [4.337, 4.721, -10.316], [4.336, 7.602, -10.316], [1.821, 7.605, -10.313], [1.533, 3.096, -9.305], [4.625, 9.227, -9.305], [4.624, 3.096, -9.307], [1.533, 9.228, -9.302], [1.568, 6.163, -9.162], [4.588, 6.162, -9.162], [-0.001, 3.083, -8.226], [-0.001, 0.003, -8.224], [3.079, 9.233, -8.187], [3.079, 3.09, -8.187], [-0.001, 6.161, -8.15], [3.078, 6.162, -8.066], [-0.001, 1.544, -7.12], [3.078, 1.544, -7.104], [-0.001, 7.714, -7.088], [-0.001, 4.607, -7.088], [3.078, 4.6, -7.048], [3.078, 7.722, -7.047], [4.622, 1.542, -6.008], [1.534, 1.542, -6.008], [4.625, 4.608, -5.982], [1.531, 4.608, -5.983], [4.625, 7.711, -5.982], [1.531, 7.71, -5.982], [1.536, 3.072, -4.899], [1.536, 6.158, -4.901], [1.536, 0.011, -4.899], [4.621, 3.072, -4.899], [4.621, 6.159, -4.901], [4.621, 0.01, -4.899], [3.079, 0.0, -3.81], [3.079, 3.079, -3.81], [3.079, 6.157, -3.81], [6.157, 0.0, -3.81], [6.157, 3.079, -3.81], [6.157, 6.157, -3.81], [3.079, 1.539, -2.721], [3.079, 4.618, -2.721], [3.079, 7.696, -2.721], [6.157, 1.539, -2.721], [6.157, 4.618, -2.721], [6.157, 7.696, -2.721], [4.618, 7.696, -1.633], [4.618, 1.539, -1.633], [4.618, 4.618, -1.633], [1.539, 7.696, -1.633], [1.539, 1.539, -1.633], [1.539, 4.618, -1.633], [4.618, 0.0, -0.544], [4.618, 3.079, -0.544], [4.618, 6.157, -0.544], [1.539, 0.0, -0.544], [1.539, 3.079, -0.544], [1.539, 6.157, -0.544], [0.0, 6.157, 0.544], [0.0, 0.0, 0.544], [0.0, 3.079, 0.544], [3.079, 6.157, 0.544], [3.079, 0.0, 0.544], [3.079, 3.079, 0.544], [0.0, 7.696, 1.633], [0.0, 1.539, 1.633], [0.0, 4.618, 1.633], [3.079, 7.696, 1.633], [3.079, 1.539, 1.633], [3.079, 4.618, 1.633], [1.539, 4.618, 2.721], [1.539, 7.696, 2.721], [1.539, 1.539, 2.721], [4.618, 4.618, 2.721], [4.618, 7.696, 2.721], [4.618, 1.539, 2.721], [1.539, 6.157, 3.81], [1.539, 0.0, 3.81], [1.539, 3.079, 3.81], [4.618, 6.157, 3.81], [4.618, 0.0, 3.81], [4.618, 3.079, 3.81], [3.079, 3.084, 4.891], [3.079, 6.158, 4.902], [3.079, -0.012, 4.894], [6.158, 3.084, 4.891], [6.157, 6.158, 4.902], [6.158, -0.012, 4.894], [3.079, 1.533, 5.964], [0.0, 1.534, 5.964], [3.078, 4.622, 5.998], [6.158, 4.622, 5.999], [6.157, 7.691, 6.018], [3.079, 7.691, 6.017], [4.618, 1.536, 7.033], [1.54, 1.535, 7.034], [4.618, 4.619, 7.086], [1.54, 4.619, 7.087], [4.618, 7.689, 7.114], [1.54, 7.689, 7.113], [1.54, 3.066, 8.132], [4.619, 3.067, 8.131], [4.618, 0.01, 8.171], [1.539, 0.01, 8.173], [4.618, 6.142, 8.215], [1.539, 6.143, 8.215], [3.08, 2.818, 9.191], [0.0, 2.818, 9.191], [3.08, 0.351, 9.209], [-0.0, 0.351, 9.209], [6.157, 6.096, 9.323], [3.079, 6.096, 9.323], [4.617, 8.401, 11.273], [1.538, 8.4, 11.267], [4.616, 4.012, 11.268], [1.538, 4.013, 11.263], [3.076, 1.593, 11.323], [6.154, 1.593, 11.323], [6.156, 6.216, 11.624], [3.078, 6.216, 11.624], [3.076, 3.877, 13.69], [6.153, 3.877, 13.69], [6.152, 8.544, 13.688], [3.075, 8.544, 13.688], [4.615, 1.595, 13.662], [1.536, 1.595, 13.654], [4.615, 6.207, 13.826], [1.536, 6.207, 13.82], [4.614, 3.87, 16.092], [4.614, 8.552, 16.081], [1.536, 3.869, 16.074], [1.536, 8.552, 16.064], [-0.007, 6.213, 16.108], [-0.006, 1.59, 16.074], [3.076, 6.213, 16.108], [3.076, 1.59, 16.074], [4.613, 1.566, 18.46], [4.614, 6.241, 18.449], [1.535, 1.569, 18.42], [1.536, 6.238, 18.411], [-0.008, 3.897, 18.41], [-0.007, 8.526, 18.429], [3.076, 3.897, 18.41], [3.075, 8.526, 18.429]]}, "structure_relaxed_in_r2scan": {"lattice_angstrom": [[6.157, 0.0, 0.0], [0.0, 9.236, 0.0], [-1.541, 2.363, 35.745]], "species": ["Zr", "Zr", "Zr", "Ru", "Ru", "Ru", "Ru", "Zr", "Ru", "Ru", "Zr", "Zr", "Ru", "Ru", "Zr", "Zr", "Si", "Si", "Si", "Si", "Si", "Si", "C", "C", "C", "C", "C", "C", "Si", "Si", "Si", "Si", "Si", "Si", "C", "C", "C", "C", "C", "C", "Si", "Si", "Si", "Si", "Si", "Si", "C", "C", "C", "C", "C", "C", "Si", "Si", "Si", "Si", "Si", "Si", "C", "C", "C", "C", "C", "C", "Si", "Si", "Si", "Si", "Si", "Si", "C", "C", "C", "C", "C", "C", "Si", "Si", "Si", "Si", "Si", "Si", "C", "C", "C", "C", "C", "C", "Si", "Si", "Si", "Si", "Si", "Si", "C", "C", "C", "C", "C", "C", "Si", "Si", "Si", "Si", "Si", "Si", "C", "C", "C", "C", "C", "C", "Si", "Si", "Si", "Si", "Si", "Si", "C", "C", "C", "C", "C", "C", "Si", "Si", "Si", "Si", "Si", "Si", "Zr", "Zr", "Zr", "Zr", "Ru", "Ru", "Ru", "Ru", "Ru", "Ru", "Ru", "Ru", "Zr", "Zr", "Zr", "Zr", "Zr", "Zr", "Zr", "Zr", "Ru", "Ru", "Ru", "Ru", "Zr", "Zr", "Zr", "Zr", "Ru", "Ru", "Ru", "Ru"], "cartesian_positions_angstrom": [[3.077, 1.542, -15.038], [-0.001, 1.542, -14.971], [3.077, 6.156, -14.857], [4.624, 3.853, -14.938], [1.531, 3.853, -14.938], [1.53, 8.46, -14.934], [4.624, 8.461, -14.934], [6.155, 6.154, -14.808], [4.602, 1.542, -12.799], [1.552, 1.541, -12.799], [3.077, 3.79, -12.587], [3.078, 8.528, -12.588], [1.51, 6.158, -12.609], [4.646, 6.158, -12.609], [-0.001, 3.73, -12.46], [-0.001, 8.586, -12.463], [4.296, 1.54, -10.39], [1.86, 1.54, -10.39], [1.807, 4.682, -10.304], [4.349, 4.681, -10.304], [4.349, 7.638, -10.305], [1.807, 7.639, -10.305], [1.529, 3.085, -9.289], [4.629, 9.233, -9.288], [4.629, 3.085, -9.289], [1.528, 9.233, -9.287], [1.575, 6.16, -9.185], [4.581, 6.159, -9.185], [0.0, 3.079, -8.211], [-0.0, 0.004, -8.21], [3.078, 9.232, -8.177], [3.078, 3.086, -8.178], [-0.0, 6.159, -8.167], [3.078, 6.159, -8.071], [-0.0, 1.541, -7.103], [3.079, 1.541, -7.091], [0.0, 7.705, -7.088], [-0.0, 4.612, -7.089], [3.078, 4.602, -7.046], [3.078, 7.716, -7.045], [4.625, 1.54, -6.002], [1.532, 1.541, -6.002], [4.627, 4.611, -5.983], [1.53, 4.61, -5.983], [4.627, 7.706, -5.983], [1.53, 7.706, -5.982], [1.536, 3.074, -4.897], [1.536, 6.158, -4.897], [1.536, 0.007, -4.897], [4.621, 3.074, -4.897], [4.621, 6.158, -4.897], [4.621, 0.006, -4.897], [3.079, 0.0, -3.81], [3.079, 3.079, -3.81], [3.079, 6.157, -3.81], [6.157, 0.0, -3.81], [6.157, 3.079, -3.81], [6.157, 6.157, -3.81], [3.079, 1.539, -2.721], [3.079, 4.618, -2.721], [3.079, 7.696, -2.721], [6.157, 1.539, -2.721], [6.157, 4.618, -2.721], [6.157, 7.696, -2.721], [4.618, 7.696, -1.633], [4.618, 1.539, -1.633], [4.618, 4.618, -1.633], [1.539, 7.696, -1.633], [1.539, 1.539, -1.633], [1.539, 4.618, -1.633], [4.618, 0.0, -0.544], [4.618, 3.079, -0.544], [4.618, 6.157, -0.544], [1.539, 0.0, -0.544], [1.539, 3.079, -0.544], [1.539, 6.157, -0.544], [0.0, 6.157, 0.544], [0.0, 0.0, 0.544], [0.0, 3.079, 0.544], [3.079, 6.157, 0.544], [3.079, 0.0, 0.544], [3.079, 3.079, 0.544], [0.0, 7.696, 1.633], [0.0, 1.539, 1.633], [0.0, 4.618, 1.633], [3.079, 7.696, 1.633], [3.079, 1.539, 1.633], [3.079, 4.618, 1.633], [1.539, 4.618, 2.721], [1.539, 7.696, 2.721], [1.539, 1.539, 2.721], [4.618, 4.618, 2.721], [4.618, 7.696, 2.721], [4.618, 1.539, 2.721], [1.539, 6.157, 3.81], [1.539, 0.0, 3.81], [1.539, 3.079, 3.81], [4.618, 6.157, 3.81], [4.618, 0.0, 3.81], [4.618, 3.079, 3.81], [3.078, 3.086, 4.893], [3.078, 6.16, 4.904], [3.078, -0.01, 4.895], [6.157, 3.086, 4.893], [6.157, 6.16, 4.904], [6.157, -0.009, 4.896], [3.078, 1.535, 5.958], [-0.0, 1.535, 5.958], [3.078, 4.626, 5.993], [6.157, 4.626, 5.993], [6.157, 7.693, 6.013], [3.078, 7.693, 6.012], [4.617, 1.543, 7.027], [1.539, 1.543, 7.026], [4.617, 4.624, 7.082], [1.539, 4.624, 7.083], [4.617, 7.694, 7.111], [1.539, 7.694, 7.111], [1.539, 3.07, 8.111], [4.618, 3.071, 8.112], [4.617, 0.02, 8.155], [1.539, 0.02, 8.156], [4.617, 6.147, 8.22], [1.539, 6.148, 8.22], [3.078, 2.821, 9.19], [0.0, 2.821, 9.19], [3.078, 0.359, 9.205], [-0.001, 0.359, 9.206], [6.156, 6.125, 9.342], [3.078, 6.125, 9.342], [4.617, 8.402, 11.321], [1.538, 8.402, 11.324], [4.617, 4.002, 11.341], [1.538, 4.002, 11.347], [3.078, 1.594, 11.343], [6.155, 1.594, 11.343], [6.155, 6.21, 11.637], [3.078, 6.21, 11.637], [3.078, 3.898, 13.739], [6.154, 3.898, 13.739], [6.154, 8.512, 13.73], [3.077, 8.512, 13.73], [4.616, 1.586, 13.654], [1.537, 1.586, 13.655], [4.616, 6.204, 13.856], [1.537, 6.202, 13.856], [4.615, 3.857, 16.101], [4.615, 8.556, 16.093], [1.537, 3.858, 16.1], [1.536, 8.555, 16.087], [-0.004, 6.205, 16.148], [-0.004, 1.588, 16.082], [3.077, 6.205, 16.148], [3.077, 1.588, 16.082], [4.615, 1.553, 18.486], [4.615, 6.247, 18.477], [1.536, 1.551, 18.464], [1.536, 6.249, 18.459], [-0.007, 3.896, 18.425], [-0.006, 8.523, 18.456], [3.08, 3.896, 18.425], [3.078, 8.523, 18.457]]}}], "notes_on_the_results": {"notes": ["the search could add or remove atoms at the chemical potentials given, as if from a reservoir, and the interface energy includes what that gained; had the two crystals been their only source, with pure elements left over, the same cells would give 1.83 J/m², or less if those elements reacted in turn"]}, "run_times": ["structure search with the learned potential PET-MAD, 4 runs (120 to 162 atoms): 455 to 1,050 s each on 16 vCPUs (AMD EPYC, Intel Xeon).", "r²SCAN relaxation in our DFT code (162 atoms): 115 s on 16 vCPUs (Intel Xeon).", "r²SCAN single point in our DFT code (162 atoms): 623 s on 16 vCPUs (Intel Xeon)."]}